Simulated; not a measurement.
{"formula": "Ca5YZn6", "space_group": "Cmmm", "property": "Bader charges", "method": {"name": "r²SCAN, with Bader's analysis of the density", "program": "our DFT code", "known_error": "In our tests on over 100 crystals, our DFT code's and VASP's mean charges of an element differed by 0.01 e in the median, and by about 0.3 e at most, in perchlorates, where our DFT code's match a calculation with all the electrons."}, "notes": ["A Bader charge is not an oxidation state: in a salt it's usually smaller, and in an alloy it also counts how the atoms share the space.", "Our own script averages the atoms' charges, and gives any maximum of the density on a bond between two like atoms of a non-metal or metalloid to those atoms.", "Electrons between the atoms, as in an electride, count as an atom's unless the density has a maximum there."], "values": {"mean_charges_e": {"Ca": 1.29, "Y": 1.45, "Zn": -1.32}, "mean_basin_volumes_Å3": {"Ca": 15.3, "Y": 18.5, "Zn": 32.1}}, "structure": {"cell": {"a": 5.132, "b": 15.415, "c": 7.273}, "sites": [["Ca", "2a", 0, 0, 0], ["Ca", "4i", 0, 0.3331, 0], ["Ca", "4j", 0, 0.3314, 0.5], ["Y", "2d", 0, 0, 0.5], ["Zn", "4l", 0, 0.5, 0.2679], ["Zn", "8n", 0, 0.1622, 0.2564]], "relaxed_in": "r²SCAN", "starting_structure": "a calculated one from the Alexandria database"}, "ground_state": {"method": "r²SCAN", "program": "our DFT code", "energy_above_hull_meV_per_atom": 22, "magnetic_order": "none"}, "run_times": {"this_property": ["Our DFT code, r²SCAN single point with Bader charges (12 atoms, 320 k-points): 14 s on 16 vCPUs (AMD EPYC)."]}}